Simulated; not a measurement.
{"formula": "RbMnPdCl6", "space_group": "Cm", "property": "effective masses", "method": {"name": "r²SCAN+U+rVV10 without spin–orbit coupling or phonons, as the bare bands' conductivity masses, averaged over each edge's carriers at 300 K", "program": "The DFT code and BoltzTraP2 26.3.1", "known_error": "We have no test on magnets, whose masses depend strongly on the functional and the U."}, "notes": ["A carrier's mass is the harmonic mean over directions.", "The distance to the next band is the least at one k-point, among the states within 0.1 eV of the edge.", "The masses are averaged over magnetic domains.", "The moments are held in their order, which a real crystal may have lost at 300 K. Another order, even of nearly the same energy, can halve or double a heavy mass.", "Values are capped at 50 mₑ. A heavier mass is only rough, and the interpolation's noise can make it far too light.", "These masses can depend strongly on the U, and with the same U two codes differed by a quarter in one of our tests. Real carriers in such a crystal may hop as small polarons, which are left out.", "The remaining notes are on the crystal's structure and ground state.", "In our tests on five chlorides and bromides, the gap in r²SCAN with a U was up to 1.5 eV too narrow.", "r²SCAN+U+rVV10 can choose the wrong magnetic order, or give one to a crystal that really has none."], "caution": "Some of these results are doubtful; see the notes after them.", "values": {"electron_mass_mₑ": 0.17, "electron_masses_by_direction_mₑ": {"along b": 0.057, "at 23° from [10−1]": 38, "at 3° from [101]": "over 50"}, "electron_density_of_states_mass_mₑ": 3.1, "effective_density_of_conduction_states_at_300_K_per_cm3": 1.4e+20, "distance_to_the_next_conduction_band_of_its_spin_eV": 0.74, "hole_mass_mₑ": 0.87, "hole_masses_by_direction_mₑ": {"along b": 0.3, "at 2° from the normal to the ab plane": 14, "at 2° from a": 32}, "hole_density_of_states_mass_mₑ": 3.6, "effective_density_of_valence_states_at_300_K_per_cm3": 1.7e+20, "distance_to_the_next_valence_band_of_its_spin_eV": 0.01}, "structure": {"cell": {"a": 11.09, "b": 5.126, "c": 7.84, "beta": 96.37}, "sites": [["Rb", "2a", 0, 0, 0], ["Mn", "2a", 0.3475, 0, 0.5904], ["Pd", "2a", 0.6359, 0, 0.4196], ["Cl", "2a", 0.1389, 0, 0.4213], ["Cl", "2a", 0.3009, 0, 0.8744], ["Cl", "2a", 0.4368, 0, 0.2969], ["Cl", "2a", 0.5689, 0, 0.6935], ["Cl", "2a", 0.6955, 0, 0.1475], ["Cl", "2a", 0.8388, 0, 0.5464]], "relaxed_in": "r²SCAN+U+rVV10 (U = 1.7 eV on Mn)", "starting_structure": "a calculated one from the Alexandria database"}, "ground_state": {"method": "r²SCAN+U+rVV10", "program": "dft", "energy_above_hull_meV_per_atom": 35, "magnetic_order": "antiferromagnetic"}, "notes_on_the_results": {"notes": ["Electrons: 0.057 mₑ along b, 37.8 at 23° from [10−1] and 100 at 3° from [101], with a harmonic mean of 0.17. Their density-of-states mass, with all bands and valleys, is 3.15 mₑ. At the edge's own wavevector, the next band of its spin lies 0.86 eV higher. Among the states within 0.1 eV of the edge, that vertical distance falls to about 0.74 eV.", "The gap of these bands, 0.28 eV, is well under HSE06's, 1.37, but HSE06 can overstate the gaps of such compounds, so either may be the nearer.", "The real crystal may be a metal, without these band edges.", "The magnetic cell is twice as large as the crystal's primitive cell. That folds the bands, so the next band can be the same one, brought from another wavevector.", "The interpolation failed our checks on a uniform k-mesh of 140 points, so these masses are from one of 360, with any finer points near the band edges.", "A check of the slopes at some points suggests that the interpolation makes the holes about 10% too heavy.", "The remaining notes are on the crystal's structure and ground state.", "The crystal's relaxation moved far from the starting structure.", "The crystal's relaxation began in space group P1 with 9 atoms in the primitive cell, and ended within 0.03 Å of the higher symmetry of space group Cm."]}, "run_times": {"this_property": ["r²SCAN+U+rVV10 single point with band energies, 14 runs (18 atoms, 224 k-points, spin-polarised): from 71 s (bands at 1 k-point) to 6.1 min (bands at 320 k-points) on 16 vCPUs, summing to 55 min.", "BoltzTraP2, band interpolation and Boltzmann transport (18 atoms, 6 bands, 594 irreducible k-points): 5 s on 4 vCPUs (AMD EPYC).", "BoltzTraP2, band interpolation and Boltzmann transport (18 atoms, 6 bands, 1,691 irreducible k-points): 20 s on 32 vCPUs (Intel Xeon).", "Together these used 15 vCPU-hours."]}}